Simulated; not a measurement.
{"step": "Hf(NH2)(Cp)* → Hf(Cp)* + NH2*", "abbreviations": {"Cp": "cyclopentadienyl, C5H5"}, "face": "HfN(100)", "about": "Part of a network of reactions for the thermal atomic layer deposition of HfN on itself. The slab was cut from the crystal at rev-vdW-DF2's lattice (a = 4.529 Å), and is 6.9 Å thick, with its lowest 50% of atoms held and Hf and N outermost. In rev-vdW-DF2 it had the lowest surface energy of 6 endings with the film's own formula, of 6 low-index faces that aren't polar, each in its smallest cell. In rev-vdW-DF2's tests of this slab with Cl, CO and an adatom, a finer k-mesh than the energies' moved an energy of adsorption by up to 0.02 eV (1.1%), a wider cell (where the site was the same) by 0.01 eV (0.6%), and more held layers by 0.07 eV (3.0%), where the percentages are of those energies' mean size. Its low work function can bring the program's warning of density in the vacuum, but 7.5 Å more vacuum moved the energies of NH₃, NH₂ and Br by at most 0.001 eV (0.1% of their binding). Vibrations are taken on a rigid slab, so by the reduced mass the stretch of a bond to one of its N, other than H's, can be a quarter or more too low.", "method": "Plane-wave PAW DFT in our DFT code. rev-vdW-DF2 made the structures and vibrations, from starts that learned potentials proposed, and r²SCAN+rVV10, optB88-vdW and RPBE are single points on those structures. optB88-vdW is close kin to rev-vdW-DF2, so their agreement shows little, and RPBE has no dispersion, so it binds large fragments too weakly. A star marks what is adsorbed. Each fragment is alone in its cell on a clean face, where a film that grows is crowded and rough. Energies are electronic, with no zero-point energy unless they say so. The slab is Hf40N40, with its lowest 40 atoms held, in a cell of 1.03 nm² by 25 Å, with a dipole correction. Its k-mesh is 2×2 shifted for structures and 3×3 for energies, which are extrapolated from a Gaussian smearing of 0.2 eV. Each energy had a search for lower electronic states. rev-vdW-DF2's also tested for a magnet, and the other methods have spin only where it found one. Wavenumbers are with the slab held still, so by the reduced mass the stretch of a bond to one of its atoms is too low, by up to about half where that atom is much the lighter. Reactants and products are each at their lowest found, and apart, from runs that aren't among those timed here. Atoms count as bonded within 1.22 times the sum of their covalent radii plus 0.1 Å, and hollows of different stacking aren't told apart.", "search": "The learned potential PET-MAD began 18 scans and 40 guesses with the bonds half made, and refined the lowest, which it also tried at 24 other places. Another learned potential climbed from 32 copies of the lowest tops. DFT tried 3 of the lowest paths, and a lower one may exist. Moves between sites and conformers are taken to be faster than the step. One calculator jumped between all these structures, which is the likely cause of any warning on its trajectory's energy.", "known_errors": ["Against 15 barriers of small molecules on Ru, Rh, Ir and NiAl, derived from measurements (three are those of functionals that match molecular beams, one of them RPBE), the mean absolute error was 0.41 eV (46% of the mean size) in rev-vdW-DF2, 0.50 (55%) in r²SCAN+rVV10, 0.35 (39%) in optB88-vdW and 0.16 (18%) in RPBE. On average rev-vdW-DF2 put the 7 from the gas 0.56 eV (77%) too low, the 5 splittings on the surface 0.29 eV (31%) too low and the 3 recombinations 0.28 eV (22%) too high. In rev-vdW-DF2, 29 differences between them of over 0.2 eV (0.87 on average) were 58% off, and 86% had the right sign. So rev-vdW-DF2 missed our pass mark (0.2 eV and 25%, with differences under 50% off and 85% right in sign). RPBE met it. Trends between faces are barely tested. No measured case had a halogen, a precursor or a large ligand, or was on Mo or a silicide.", "In all 26 whole reactions that were checked against tabulated enthalpies (of metal halides, carbonyls and RuO₄), all four methods put the way from the gaseous precursor to the film too far uphill, by a mean 1.6 to 1.9 eV a molecule (47% to 57% of the mean size). Their spread doesn't show this error, and how it's shared among the steps is unknown.", "A random 162 steps were searched again on PET-MAD alone, about three times as hard and from another seed. In rev-vdW-DF2 its top was over 0.1 eV lower (about 14% of a typical barrier) in 24, and that much higher in 11. Only 10 of the lower ones were converged saddles that lead to the products, and those were at most 0.5 eV lower.", "As a test of the program alone, VASP made r²SCAN+rVV10 single points on the same structures for 1099 steps of smaller fragments without spin. Its barriers differed from our DFT code's by a mean 0.004 eV (0.6% of their mean size), and by at most 0.03."], "outcome": "The top is a saddle that was converged on DFT's forces, with a negative curvature along its mode. DFT relaxations from its two sides gave the structures before and after it. Those could stop at 0.05 eV/Å, so either may be a shelf and no true minimum.", "top_above_the_reactants_eV": {"rev-vdW-DF2": 1.47, "r²SCAN+rVV10": 1.53, "optB88-vdW": 1.44, "RPBE": 1.44, "range": "0.09 eV, 6% of their mean size (0.09 eV without RPBE)"}, "reaction_energy_eV": {"rev-vdW-DF2": 1.24, "r²SCAN+rVV10": 1.13, "optB88-vdW": 1.18, "RPBE": 0.83, "range": "0.41 eV, 37% of their mean size (0.11 eV without RPBE)", "signs": "agree"}, "rates": {"about": "By transition-state theory, at kT/h over the highest in free energy of the top and the two sides, with no tunnelling, diffusion or count of equivalent paths. Where two fragments meet, a constant is per site, and is to be multiplied by both coverages. The adsorbate's atoms vibrate harmonically on a rigid slab, with imaginary modes and those under 50 cm⁻¹ raised to that, which understates the entropy of what is loosely bound.", "°C": [200, 300, 400], "forward": {"rev-vdW-DF2_zero_point_change_to_the_top_eV": -0.02, "rev-vdW-DF2_prefactor_over_the_top_at_300_°C_per_s": "6.0e+12", "log10_rate_constant_per_s": {"rev-vdW-DF2": [-2.7, 0.1, 2.0], "r²SCAN+rVV10": [-3.3, -0.5, 1.5], "optB88-vdW": [-2.3, 0.3, 2.2], "RPBE": [-2.3, 0.3, 2.2], "range": [1.0, 0.8, 0.7], "range_without_RPBE": [1.0, 0.8, 0.7]}}, "backward": {"rev-vdW-DF2_zero_point_change_to_the_top_eV": -0.05, "rev-vdW-DF2_prefactor_over_the_top_at_300_°C_per_s": "3.0e+12", "log10_rate_constant_per_s": {"rev-vdW-DF2": [10.6, 11.0, 11.2], "r²SCAN+rVV10": [8.8, 9.5, 9.9], "optB88-vdW": [10.3, 10.7, 11.0], "RPBE": [6.6, 7.7, 8.4], "range": [4.0, 3.3, 2.8], "range_without_RPBE": [1.8, 1.5, 1.3]}}}, "in_rev-vdW-DF2": {"apart": {"Hf(NH2)(Cp)*": "Hf to 4 Hf and 1 N; C to 1 Hf; N to 1 Hf", "Hf(Cp)*": "Hf to 4 Hf and 1 N", "NH2*": "N to 2 Hf"}, "along_the_path": {"before": {"eV_against_the_top_on_the_structures_mesh": -1.43, "parting_Hf1–N12_Å": 2.18, "bonded": "Hf to 4 Hf and 1 N; C to 1 Hf; N to 1 Hf"}, "top": {"eV_against_the_top_on_the_structures_mesh": 0.0, "parting_Hf1–N12_Å": 3.29, "bonded": "Hf to 4 Hf and 1 N; C to 1 Hf; N to 2 Hf"}, "after": {"eV_against_the_top_on_the_structures_mesh": -0.23, "parting_Hf1–N12_Å": 3.89, "bonded": "Hf to 4 Hf and 1 N; N to 2 Hf"}}, "at_the_top": {"bonds_to_the_slab_Å": {"Hf1–N(s)": [2.15], "Hf1–Hf(s)": [3.05, 3.1, 3.16, 3.16], "C4–Hf(s)": [2.74], "N12–Hf(s)": [2.27, 2.63]}, "own_bonds_Å": {"Hf1–C2": 2.47, "Hf1–C4": 2.4, "C2–C4": 1.44, "Hf1–C6": 2.46, "C4–C6": 1.44, "Hf1–C8": 2.54, "C6–C8": 1.42, "Hf1–C10": 2.55, "C2–C10": 1.41, "C8–C10": 1.42}, "bader_charge_e": -0.48, "bader_charges_e": {"Hf1": 0.95, "C2": -0.15, "C4": -0.32, "C6": -0.16, "C8": -0.15, "C10": -0.15, "N12": -1.29}, "work_function_eV": {"clean": 2.87, "with_it": 2.99}, "d_band_centre_of_the_bonded_atoms_when_clean_eV": 1.44, "largest_move_of_a_slab_atom_Å": 0.2, "wavenumbers_cm-1": "166i 44 65 81 85 95 133 206 247 254 283 391 536 571 579 634 702 726 745 775 794 817 852 865 955 983 1036 1046 1092 1225 1314 1350 1397 1407 1474 2931 3123 3133 3142 3147 3304 3403", "structure_Å": "Hf1 0.00 0.00 2.08; C2 -1.82 -1.06 3.37; H3 -2.86 -0.84 3.12; C4 -1.01 -2.07 2.73; H5 -1.42 -2.93 2.17; C6 0.27 -2.06 3.39; H7 1.09 -2.73 3.17; C8 0.24 -1.05 4.38; H9 1.07 -0.78 5.03; C10 -1.04 -0.44 4.37; H11 -1.36 0.39 5.00; N12 0.60 3.23 1.89; H13 1.32 3.48 2.58; H14 -0.27 3.06 2.40; Hf(s) 1.12 2.09 0.00; Hf(s) 2.15 -0.99 -0.02; Hf(s) -2.00 1.04 -0.05; Hf(s) -0.91 -2.04 -0.01; N(s) 0.10 0.06 -0.07; Hf(s) 0.13 4.99 -0.01"}}, "run_times": ["a search for a fragment's poses with the learned potential PET-MAD (94 atoms): 791 s on 16 vCPUs (Intel Xeon).", "a search for a step's saddles with the learned potential PET-MAD (94 atoms): 837 s on 16 vCPUs (Intel Xeon).", "rev-vdW-DF2 search for a saddle and its ends in our DFT code, with the learned potential PET-MAD choosing the steps, 2 runs (94 atoms): 1,712 to 2,734 s each on 16 vCPUs (Intel Xeon).", "rev-vdW-DF2 relaxation of a slab in our DFT code (80 atoms): 41 s on 16 vCPUs (AMD EPYC).", "rev-vdW-DF2 single point on a slab in our DFT code, with a search for lower electronic states, 3 runs (80 to 94 atoms): 50 to 917 s each on 16 vCPUs (AMD EPYC, Intel Xeon).", "r²SCAN+rVV10 single point on a slab in our DFT code, with a search for lower electronic states, 2 runs (80 to 94 atoms): 185 to 356 s each on 16 vCPUs (AMD EPYC, Intel Xeon).", "optB88-vdW single point on a slab in our DFT code, with a search for lower electronic states, 2 runs (80 to 94 atoms): 68 to 86 s each on 16 vCPUs (AMD EPYC).", "RPBE single point on a slab in our DFT code, with a search for lower electronic states, 2 runs (80 to 94 atoms): 60 to 71 s each on 16 vCPUs (AMD EPYC).", "searches for saddles and their ends with a learned potential, and not DFT (94 atoms): 23 s on one shared H100.", "rev-vdW-DF2 force constants of an adsorbate by finite differences in our DFT code, 3 runs (94 atoms): 1,687 to 4,001 s each on 16 vCPUs (Intel Xeon)."]}